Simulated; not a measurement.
{"material": "amorphous Hf₈₇Zr₁₃ oxide", "nominal_atomic_percent": {"Hf": 29.0, "O": 66.67, "Zr": 4.33}, "how_its_cells_were_made": "The learned potential PET-MAD-S 1.6 cooled 6 melts of about 100 atoms (starting temperature 4300 to 4500 K) at 95 to 290 K/ps, with its pressure corrected to DFT's, to 45% of their starting temperature, and then to 300 K in a few ps. VASP, in r²SCAN+rVV10 without spin, then relaxed each glass's atoms and volume at 0 K. Springs kept the hot anions from pairing. So fast a quench leaves more disorder than a real glass has, and the composition may really crystallise or unmix.", "cell": "Number 2 of 6. One cell's values scatter about the glass's.", "atoms_in_the_cell": {"Hf": 29, "O": 68, "Zr": 5}, "structure": {"method": "A learned potential's quench, last relaxed in r²SCAN+rVV10 by our DFT code.", "cubic_cell_side_angstrom": 10.926, "positions_angstrom": {"Hf": [[7.71, 2.26, 2.93], [10.42, 6.62, 9.54], [7.95, 8.97, 4.55], [4.0, 3.18, 2.63], [2.28, 1.92, 10.71], [1.34, 9.44, 9.46], [7.3, 7.06, 9.75], [2.98, 2.75, 6.09], [8.14, 3.64, 9.2], [10.82, 1.53, 8.49], [0.73, 3.03, 2.88], [9.22, 5.17, 1.56], [9.4, 3.36, 6.02], [7.85, 10.77, 10.27], [2.26, 10.74, 2.18], [5.58, 1.6, 0.57], [6.71, 5.75, 3.81], [1.56, 7.69, 1.22], [6.07, 3.82, 6.38], [4.99, 10.89, 8.77], [5.15, 5.87, 1.0], [5.06, 7.35, 6.28], [0.63, 0.8, 5.55], [9.89, 1.72, 0.56], [9.99, 8.88, 7.2], [2.09, 5.09, 10.62], [9.34, 8.69, 1.19], [4.05, 7.51, 9.22], [4.86, 3.73, 9.37]], "O": [[7.64, 1.26, 1.05], [10.88, 2.6, 4.74], [5.36, 0.62, 6.91], [2.23, 7.48, 10.09], [2.27, 8.66, 2.84], [4.95, 4.84, 2.96], [0.71, 9.79, 6.16], [10.54, 10.31, 8.57], [1.63, 0.53, 9.42], [7.09, 10.69, 8.43], [8.75, 5.56, 9.07], [9.56, 7.92, 5.35], [9.85, 3.4, 7.97], [9.69, 2.44, 2.43], [7.56, 2.62, 7.23], [1.32, 2.04, 7.09], [8.08, 1.92, 4.82], [10.89, 8.37, 10.68], [3.81, 10.55, 3.39], [3.38, 6.84, 7.34], [3.52, 9.5, 8.84], [9.8, 1.19, 6.64], [9.04, 3.69, 0.19], [0.98, 5.39, 8.79], [4.84, 2.51, 5.03], [0.92, 1.36, 1.51], [2.78, 0.62, 5.65], [10.79, 7.68, 2.37], [2.73, 3.49, 9.61], [0.32, 5.8, 0.39], [5.42, 7.58, 10.65], [8.93, 7.9, 8.57], [0.6, 7.8, 8.06], [4.09, 8.99, 5.59], [9.65, 10.62, 0.49], [2.38, 4.58, 5.96], [2.47, 2.74, 3.89], [1.38, 7.29, 5.15], [10.82, 4.86, 2.87], [8.55, 9.49, 2.8], [7.75, 4.5, 5.34], [7.8, 8.86, 10.74], [6.3, 6.86, 2.23], [1.05, 10.79, 3.79], [4.21, 1.54, 9.72], [6.65, 5.3, 10.68], [6.6, 7.58, 4.91], [6.5, 2.55, 9.92], [7.6, 4.19, 2.55], [8.67, 6.37, 3.31], [0.35, 2.54, 10.25], [8.86, 6.76, 0.39], [5.83, 10.71, 10.66], [4.72, 3.58, 0.66], [3.55, 1.26, 1.32], [6.35, 4.61, 8.2], [5.32, 5.5, 5.53], [5.9, 7.63, 8.06], [6.64, 10.6, 4.79], [8.98, 1.5, 9.58], [1.98, 9.67, 0.51], [8.53, 9.91, 6.26], [10.57, 5.23, 5.84], [4.03, 5.55, 9.86], [4.35, 3.22, 7.47], [3.01, 6.24, 1.26], [2.15, 3.65, 1.36], [5.68, 1.95, 2.63]], "Zr": [[4.74, 0.35, 4.92], [1.46, 5.99, 6.87], [7.52, 0.66, 6.52], [2.21, 9.15, 4.81], [10.5, 6.52, 4.23]]}}, "density": {"method": "The volume that VASP's r²SCAN+rVV10 gave after the learned potential's quench.", "known_error": "It was 4% from the measured density (root mean square) in 45 oxide glasses and dense films.", "g_per_cm3": 8.55}, "thermal_conductivity": {"method": "Calculated by the harmonic theory of Allen and Feldman, in r²SCAN+rVV10 without spin, by our plane-wave PAW DFT code. That relaxed the cell's atoms again at its volume, to 0.003 eV/Å, and found its force constants by perturbation theory, at 500 eV and Γ. They were interpolated to 4×4×4 wavevectors, with the long-ranged forces of the Born charges. A mode's diffusivity sums its couplings to the others by the heat flux, and we gave that sum's delta function a Gaussian's standard deviation of 1.1 meV, which is four spacings of the lower half of the modes. The modes have Bose–Einstein statistics, and the structure is frozen at every temperature. Anharmonicity, the long free paths of sound waves, any electrons' heat and a film's interfaces are left out.", "known_error": "It usually reads low, and it failed its check on films. For about 55 bulk oxide glasses at room temperature, it gave a median 0.8 of the measured value, and 0.65 to 1.1 for eight in ten. About a quarter of those were measured as diffusivities, which we multiplied by our own heat capacities. For 19 oxide and nitride films the median was 0.8 too, but that range was 0.5 to 1.6, and it predicted the changes between one laboratory's films no better than assuming none. In–Zn and In–Ga–Zn oxides read 0.45 to 0.75, and no oxide of Hf or Zr could be checked. Other temperatures are nearly unchecked, and the cold values can be much lower still, as Si₃N₄'s was at 100 K.", "at_300_k_w_per_m_k": 0.827, "along_x_y_and_z_at_300_k_w_per_m_k": [0.849, 0.753, 0.879], "by_temperature_w_per_m_k": {"100 K": 0.396, "150 K": 0.553, "200 K": 0.674, "250 K": 0.763, "300 K": 0.827, "400 K": 0.907, "500 K": 0.952, "600 K": 0.979}}, "dielectric_response": {"method": "Perturbation theory in r²SCAN+rVV10 by our DFT code, on a shifted 2×2×2 mesh, with the ions' part from the harmonic modes at Γ. One soft mode can dominate that part in a cell.", "known_error": "These weren't themselves checked against measurements. In 356 oxide cells both constants were a median 2% above those of a method in VASP, whose static constant erred by about 25% against measured oxides. That one was 1.6 to 1.8 times too high for five of nine films with much La or Zr, and only 0.4 to 0.6 of the four highest measured constants, those of Nb₂O₅, SrTa₂O₆, LaLuO₃ and a bismuth borate.", "electronic_dielectric_constant": 4.28, "static_dielectric_constant": 20.7, "mean_born_charges_e": {"Hf": 4.91, "O": -2.49, "Zr": 5.32}}, "notes_on_the_results": {"remarks": ["1 of the 6 melts showed Bragg peaks at first, and ended amorphous only when cooled again, faster."]}, "run_times": ["r²SCAN+rVV10 relaxation, perturbation theory with a field and Allen–Feldman sums in our DFT code (102 atoms): 1,107 s on 16 vCPUs (AMD EPYC)."]}